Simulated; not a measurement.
{"material": "amorphous SiO₂/largely crystalline HfO₂ with an oxide layer of 75% Nd and 25% Dy", "family": "dipole layers between amorphous silica and largely crystalline hafnia", "design": {"dopant": "Dy", "codopant": "Nd", "share": 75}, "added_cations_1e14_per_cm2": {"Dy": 1.81, "Nd": 5.44}, "method": "Learned potentials made this structure. NEP89 quenched the two films, and PET-MAD relaxed them, and then, with every mass set to 25 u, melted the middle of the stack at 5000 K, held it at 3200 K for 4.5 ps, cooled it to 1400 K in 9 ps and then to 100 K, and relaxed it. r²SCAN in our DFT code at 500 eV (PAW, Γ point, dipole correction) then relaxed it for up to 12 steps, towards 0.12 eV/Å. Atoms tagged 0 stayed where the potentials put them, and those tagged 2 moved as one body. The undoped stacks' and crystalline oxides' values were calculated beforehand in our DFT code, with the same PAW files. A threshold shift is the vacuum step of a blank, which is the same stack with a layer of HfO₂, less this stack's. The learned potential is poor for open 4f shells, so it melted Y in place of Dy, and only the DFT relaxation tells the two apart. There Dy is trivalent, with its 4f electrons held in the core, so their levels are left out of the gap. The learned potential is poor for open 4f shells, so it melted La in place of Nd, and only the DFT relaxation tells the two apart. There Nd is trivalent, with its 4f electrons held in the core, so their levels are left out of the gap.", "check_against_measurements": "This method missed its check: for six elements, differences between mean shifts were 0.32 V off, where 0.25 was allowed and predicting no change gives 0.44. That supports a large change's direction, and not its size. The other quantities are unchecked. Measured with Dy alone, in other stacks: about −0.25 V from a 1 nm cap, of which an unknown share reached the interface (Van Elshocht et al., Journal of Vacuum Science and Technology B 27, 209, 2009). No measured shift was compared for Nd.", "limits": "There is no silicon channel, gate metal or fixed charge, and the layer was put at the interface by hand. The potentials have no explicit long-range electrostatics. PET-MAD's energies favour large dipoles more than r²SCAN's do, so it probably exaggerates differences between layers. The slab's free faces can set its gap. The melt's height is fixed by an assumed volume for each oxide, which the added thickness mostly repeats.", "note": "This is one small glass. Its step scatters from glass to glass by 0.6 to 1.2 V, depending on the layer, so only the mean of many is a prediction. A state's shares are as our DFT code divides it among the atoms, and another division would give other shares.", "caution": "Some of these results are doubtful; see the notes after them.", "zero_of_the_shifts": "The blank only adds HfO₂ to HfO₂, which should shift nothing, yet its vacuum step lies 0.26 ± 0.05 V from that of the stack with no layer, for an unknown cause. So the zero of these shifts is unsure by about that much, and those from the blank were mostly more negative than the measured ones.", "threshold_shift_of_all_cells_V": {"mean": -0.584, "standard_error": 0.072, "cells": 128, "mean_from_the_stack_with_no_layer": -0.319}, "r2SCAN": {"vacuum_step_hafnia_less_silica_eV": -0.887, "slab_gap_eV": 4.042, "highest_filled_state_shares": {"Si": 0.0, "O": 0.94, "Hf": 0.04, "Nd": 0.0, "Dy": 0.01}, "lowest_empty_state_shares": {"Si": 0.02, "O": 0.54, "Hf": 0.16, "Nd": 0.26, "Dy": 0.01}, "threshold_shift_V": -0.714, "largest_force_left_eV_per_angstrom": 0.184, "dopants": {"Dy": {"effective_coordination_number": 5.94, "oxygen_bond_angstrom": 2.276, "share_of_its_oxygens_on_Si": 0.31, "share_of_its_oxygens_on_Hf": 0.77}, "Nd": {"effective_coordination_number": 5.01, "oxygen_bond_angstrom": 2.353, "share_of_its_oxygens_on_Si": 0.44, "share_of_its_oxygens_on_Hf": 0.64}}, "Si_O_Si_bridges": 42, "oxygens_on_one_Si": 12, "O_O_bonds": 0}, "structure_from_the_learned_potentials": {"cell_angstrom": [10.5, 10.5, 29.0], "elements": "Si Si Si Si O Si O O O O O O O O Si O Si O O O O Si Si O Si O Si Si O Si O Si O O Si O O Si Si O Si O O O Si O Si O O O O O O O O Si O O O Si O O O O O O Si O O O Si O O O O Hf Hf Hf O O Hf O Hf O Hf O O Hf O O Hf Hf O O Hf Hf O O Hf Hf O O O O Hf O O Hf O Hf O O Hf O O O O O O O Hf O O O O Hf Hf O O O O O Hf Hf O O O O O O O O Hf Hf O O Nd Nd Nd Nd O O Nd Nd O O Dy Dy O O O O O O", "tags": "10110101010010101001100110010000001010010001110011011111001011010101111012222222211112211112212111111122111221212121221211121121221112221212222211111111111111111111", "positions_angstrom": [[5.927, 1.72, 11.511], [0.029, 0.477, 6.139], [7.974, 10.194, 15.204], [1.894, 0.606, 9.818], [0.359, 4.674, 5.5], [8.509, 3.193, 11.466], [9.82, 3.483, 7.522], [9.971, 7.109, 12.778], [0.684, 6.24, 7.71], [7.059, 8.208, 11.265], [0.181, 1.954, 5.488], [3.672, 9.9, 7.791], [10.145, 7.441, 10.057], [10.15, 7.222, 5.511], [4.554, 3.79, 9.47], [7.643, 7.976, 5.589], [10.338, 6.129, 9.088], [6.54, 6.491, 7.387], [8.519, 3.264, 5.219], [3.307, 10.254, 10.151], [7.564, 0.474, 20.15], [5.299, 6.483, 8.399], [2.772, 0.63, 7.19], [1.398, 3.047, 17.024], [7.8, 9.589, 10.982], [7.267, 3.893, 7.441], [9.726, 9.904, 8.66], [1.917, 4.864, 10.992], [4.418, 3.445, 7.891], [9.18, 8.419, 6.016], [9.658, 9.838, 5.34], [4.358, 3.107, 6.32], [4.987, 6.878, 5.308], [2.139, 1.494, 8.418], [9.904, 1.51, 13.665], [1.559, 10.446, 6.348], [8.006, 10.402, 16.815], [0.732, 6.16, 6.08], [6.57, 6.749, 5.799], [5.106, 8.023, 9.018], [3.713, 6.039, 5.971], [9.44, 8.628, 7.635], [3.912, 6.239, 7.575], [5.267, 2.528, 10.208], [3.771, 9.003, 9.144], [4.773, 1.35, 12.572], [8.556, 4.02, 8.396], [9.779, 0.637, 7.584], [6.806, 0.354, 11.295], [8.783, 4.676, 12.032], [2.232, 6.563, 5.578], [1.649, 1.515, 11.074], [5.408, 5.266, 9.532], [9.28, 9.422, 11.764], [8.474, 3.204, 9.819], [10.24, 8.111, 11.54], [7.074, 5.351, 5.148], [8.817, 5.601, 8.719], [1.414, 4.132, 12.35], [9.993, 3.36, 5.911], [0.671, 5.051, 9.978], [2.685, 7.913, 9.697], [3.708, 4.437, 5.623], [0.638, 10.05, 9.478], [3.584, 1.677, 6.231], [2.416, 6.262, 11.604], [7.146, 3.866, 5.817], [3.151, 4.067, 10.262], [1.288, 8.607, 11.895], [8.368, 9.97, 9.506], [2.657, 7.829, 11.342], [5.812, 2.971, 5.586], [7.786, 8.088, 20.059], [0.698, 6.754, 23.799], [7.701, 6.754, 23.792], [4.201, 0.135, 22.321], [5.95, 2.8, 23.422], [7.7, 0.137, 22.323], [5.95, 4.27, 22.029], [9.453, 6.799, 21.836], [9.45, 2.799, 23.428], [6.092, 8.945, 18.282], [2.737, 6.828, 16.06], [6.072, 4.145, 16.519], [1.302, 1.258, 16.033], [5.952, 6.798, 21.836], [9.451, 4.27, 22.038], [5.344, 5.227, 14.9], [3.019, 1.315, 15.148], [4.218, 5.817, 20.199], [7.966, 9.597, 18.667], [7.701, 5.385, 22.318], [7.696, 3.947, 23.849], [9.302, 8.159, 17.974], [0.701, 5.387, 22.324], [7.085, 4.524, 18.38], [5.13, 4.912, 13.008], [5.122, 1.314, 17.883], [0.624, 4.423, 18.323], [0.715, 9.301, 18.053], [0.394, 2.926, 19.549], [0.332, 9.948, 16.189], [2.447, 1.551, 21.839], [2.449, 9.523, 22.038], [9.366, 1.821, 19.813], [9.927, 0.106, 19.044], [0.714, 8.068, 19.724], [0.698, 0.137, 22.324], [5.952, 1.547, 21.839], [5.799, 7.287, 19.786], [2.447, 6.801, 21.841], [4.813, 7.121, 15.496], [4.2, 5.386, 22.32], [5.455, 3.627, 19.186], [4.202, 6.752, 23.794], [6.425, 9.742, 14.899], [9.449, 9.522, 22.033], [4.201, 3.945, 23.847], [4.396, 0.484, 20.222], [5.951, 9.519, 22.032], [5.88, 1.734, 19.675], [9.303, 5.278, 18.077], [7.718, 5.483, 20.163], [0.7, 1.505, 23.799], [2.035, 0.374, 17.832], [9.398, 6.834, 19.655], [2.45, 2.799, 23.424], [2.442, 8.093, 17.717], [7.699, 9.196, 23.849], [0.697, 9.197, 23.85], [7.873, 2.68, 18.889], [0.673, 5.574, 20.104], [2.521, 6.872, 19.659], [2.449, 8.05, 23.426], [4.201, 9.194, 23.848], [0.7, 3.947, 23.852], [2.333, 5.533, 18.007], [7.7, 1.504, 23.798], [4.024, 8.266, 19.805], [4.2, 1.503, 23.793], [2.45, 4.272, 22.035], [9.45, 1.55, 21.842], [5.951, 8.048, 23.422], [9.449, 8.048, 23.422], [8.531, 0.939, 14.328], [7.017, 2.826, 12.004], [7.11, 7.621, 16.161], [2.628, 2.233, 12.911], [3.907, 3.308, 17.318], [6.823, 6.086, 12.053], [2.605, 8.532, 14.916], [3.955, 8.319, 12.117], [4.379, 9.621, 13.906], [10.317, 5.052, 13.862], [3.433, 4.89, 15.563], [0.89, 6.54, 15.299], [0.446, 8.685, 14.355], [4.026, 9.945, 18.373], [6.278, 6.348, 18.078], [7.204, 6.071, 14.452], [0.658, 0.467, 13.741], [0.055, 2.659, 14.658], [8.778, 8.815, 14.87], [9.536, 2.15, 12.204]]}, "structure_after_r2SCAN": {"cell_angstrom": [10.5, 10.5, 29.0], "elements": "Si Si Si Si O Si O O O O O O O O Si O Si O O O O Si Si O Si O Si Si O Si O Si O O Si O O Si Si O Si O O O Si O Si O O O O O O O O Si O O O Si O O O O O O Si O O O Si O O O O Hf Hf Hf O O Hf O Hf O Hf O O Hf O O Hf Hf O O Hf Hf O O Hf Hf O O O O Hf O O Hf O Hf O O Hf O O O O O O O Hf O O O O Hf Hf O O O O O Hf Hf O O O O O O O O Hf Hf O O Nd Nd Nd Nd O O Nd Nd O O Dy Dy O O O O O O", "tags": "10110101010010101001100110010000001010010001110011011111001011010101111012222222211112211112212111111122111221212121221211121121221112221212222211111111111111111111", "positions_angstrom": [[5.88, 1.717, 11.503], [0.029, 0.477, 6.139], [7.798, 10.393, 15.004], [1.887, 0.6, 9.811], [0.359, 4.674, 5.5], [8.419, 3.246, 11.43], [9.82, 3.483, 7.522], [9.81, 7.148, 12.665], [0.684, 6.24, 7.71], [7.084, 8.218, 11.16], [0.181, 1.954, 5.488], [3.672, 9.9, 7.791], [10.139, 7.471, 9.986], [10.15, 7.222, 5.511], [4.55, 3.8, 9.461], [7.643, 7.976, 5.589], [10.326, 6.131, 9.068], [6.54, 6.491, 7.387], [8.519, 3.264, 5.219], [3.285, 10.224, 10.147], [7.158, 0.842, 19.856], [5.299, 6.483, 8.399], [2.772, 0.63, 7.19], [1.089, 3.441, 16.791], [7.78, 9.626, 10.948], [7.267, 3.893, 7.441], [9.726, 9.904, 8.66], [1.881, 4.85, 10.935], [4.418, 3.445, 7.891], [9.18, 8.419, 6.016], [9.658, 9.838, 5.34], [4.358, 3.107, 6.32], [4.987, 6.878, 5.308], [2.139, 1.494, 8.418], [9.784, 1.711, 13.5], [1.559, 10.446, 6.348], [7.752, 10.794, 16.571], [0.732, 6.16, 6.08], [6.57, 6.749, 5.799], [5.086, 8.014, 9.022], [3.713, 6.039, 5.971], [9.44, 8.628, 7.635], [3.912, 6.239, 7.575], [5.221, 2.524, 10.203], [3.75, 8.988, 9.132], [4.705, 1.318, 12.537], [8.556, 4.02, 8.396], [9.779, 0.637, 7.584], [6.757, 0.364, 11.249], [8.703, 4.71, 12.046], [2.232, 6.563, 5.578], [1.65, 1.506, 11.059], [5.421, 5.263, 9.526], [9.272, 9.484, 11.736], [8.376, 3.237, 9.798], [10.174, 8.135, 11.466], [7.074, 5.351, 5.148], [8.817, 5.601, 8.719], [1.411, 4.113, 12.299], [9.993, 3.36, 5.911], [0.614, 5.015, 9.95], [2.627, 7.899, 9.623], [3.708, 4.437, 5.623], [0.636, 10.043, 9.467], [3.584, 1.677, 6.231], [2.256, 6.276, 11.568], [7.146, 3.866, 5.817], [3.132, 4.102, 10.214], [1.225, 8.625, 11.836], [8.361, 10.012, 9.483], [2.571, 7.82, 11.264], [5.812, 2.971, 5.586], [7.394, 8.453, 19.787], [0.291, 7.138, 23.499], [7.295, 7.138, 23.492], [3.794, 0.519, 22.022], [5.544, 3.183, 23.122], [7.294, 0.521, 22.023], [5.544, 4.654, 21.73], [9.046, 7.182, 21.537], [9.043, 3.183, 23.129], [5.743, 9.258, 17.934], [2.475, 7.166, 15.893], [5.727, 4.421, 16.212], [1.016, 1.618, 15.881], [5.545, 7.182, 21.536], [9.045, 4.654, 21.738], [5.041, 5.529, 14.636], [2.813, 1.899, 15.175], [3.835, 6.181, 19.906], [7.574, 9.955, 18.4], [7.294, 5.769, 22.019], [7.29, 4.331, 23.55], [8.902, 8.499, 17.712], [0.294, 5.771, 22.025], [6.668, 4.84, 18.074], [4.992, 5.003, 12.796], [4.804, 1.624, 17.594], [0.273, 4.81, 18.066], [0.34, 9.669, 17.836], [-0.033, 3.296, 19.248], [0.018, 10.292, 15.972], [2.041, 1.934, 21.54], [2.043, 9.907, 21.738], [8.958, 2.187, 19.527], [9.558, 0.46, 18.824], [0.308, 8.416, 19.47], [0.292, 0.521, 22.025], [5.546, 1.931, 21.539], [5.441, 7.618, 19.481], [2.04, 7.185, 21.541], [4.53, 7.49, 15.18], [3.794, 5.77, 22.021], [5.021, 3.981, 18.851], [3.796, 7.136, 23.495], [6.265, 9.901, 14.691], [9.043, 9.905, 21.733], [3.795, 4.328, 23.548], [3.987, 0.855, 19.919], [5.545, 9.903, 21.732], [5.477, 2.107, 19.384], [8.94, 5.628, 17.781], [7.279, 5.859, 19.85], [0.293, 1.888, 23.5], [1.668, 0.744, 17.652], [9.001, 7.189, 19.362], [2.044, 3.183, 23.125], [2.084, 8.481, 17.508], [7.292, 9.58, 23.55], [0.291, 9.581, 23.55], [7.452, 3.04, 18.62], [0.29, 5.934, 19.821], [2.163, 7.264, 19.385], [2.043, 8.433, 23.126], [3.794, 9.578, 23.549], [0.294, 4.331, 23.552], [1.991, 5.93, 17.742], [7.294, 1.888, 23.499], [3.689, 8.636, 19.537], [3.793, 1.886, 23.494], [2.044, 4.656, 21.736], [9.043, 1.934, 21.543], [5.544, 8.432, 23.122], [9.043, 8.432, 23.123], [8.414, 1.012, 14.015], [6.955, 2.836, 12.004], [6.829, 7.901, 15.949], [2.637, 2.286, 12.849], [3.577, 3.574, 16.949], [6.824, 6.129, 11.977], [2.357, 8.925, 14.794], [3.912, 8.245, 12.0], [4.26, 9.561, 13.744], [10.412, 5.187, 13.713], [3.121, 5.248, 15.292], [0.673, 6.88, 15.112], [0.212, 8.966, 14.194], [3.676, 10.289, 18.082], [5.886, 6.668, 17.753], [6.882, 6.387, 14.249], [0.646, 0.816, 13.675], [-0.322, 2.925, 14.53], [8.58, 8.98, 14.78], [9.516, 2.197, 11.982]]}, "notes_on_the_results": {"known_limit": "Where our DFT code holds a lanthanide's 4f shell in the core, it uses pslibrary's PAW files with an added f projector. That projector was set by agreement with VASP, so a repeat in VASP isn't wholly independent. "}, "run_times": ["melt and quench of 2 cells with the learned potential PET-MAD, 64 runs (164 atoms): 2,217 to 6,336 s each on 4 vCPUs (AMD EPYC, Intel Xeon).", "r²SCAN relaxation in our DFT code, 128 runs (164 atoms): 153 to 1,060 s each on 16 vCPUs (AMD EPYC, Intel Xeon).", "HSE06 single point in our DFT code, 4 runs (164 atoms): 430 to 1,171 s each on 16 vCPUs (AMD EPYC, Intel Xeon)."]}